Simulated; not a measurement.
{"formula": "FeSeBr7", "space_group": "Pc", "property": "effective masses", "method": {"name": "r²SCAN+U+rVV10 without spin–orbit coupling or phonons, as the bare bands' conductivity masses, averaged over each edge's carriers at 300 K", "program": "The DFT code and BoltzTraP2 26.3.1"}, "notes": ["A carrier's mass is the harmonic mean over directions.", "The distance to the next band is the least at one k-point, among the states within 0.1 eV of the edge.", "The moments are held in their order, which a real crystal may have lost at 300 K. Another order, even of nearly the same energy, can halve or double a heavy mass.", "Values are capped at 50 mₑ. A heavier mass is only rough, and the interpolation's noise can make it far too light.", "These masses can depend strongly on the U, and with the same U two codes differed by a quarter in one of our tests. Real carriers in such a crystal may hop as small polarons, which are left out.", "The remaining notes are on the crystal's structure and ground state.", "In our tests on five chlorides and bromides, the gap in r²SCAN with a U was up to 1.5 eV too narrow.", "r²SCAN+U+rVV10 can choose the wrong magnetic order, or give one to a crystal that really has none."], "caution": "Some of these results are doubtful; see the notes after them.", "values": {"electron_mass_mₑ": 3.5, "electron_masses_by_direction_mₑ": {"at 21° from [101]": 1.6, "along b": 4.6, "at 21° from [10−1]": "over 50"}, "electron_density_of_states_mass_mₑ": 3.8, "effective_density_of_conduction_states_at_300_K_per_cm3": 1.8e+20, "distance_to_the_next_conduction_band_of_its_spin_eV": 0.0, "hole_mass_mₑ": 9.5, "hole_masses_by_direction_mₑ": {"along b": 7.6, "at 20° from the normal to the bc plane": 8.8, "at 20° from c": 14}, "hole_density_of_states_mass_mₑ": 9.6, "effective_density_of_valence_states_at_300_K_per_cm3": 7.4e+20, "distance_to_the_next_valence_band_of_its_spin_eV": 0.0}, "structure": {"cell": {"a": 6.508, "b": 6.448, "c": 14.611, "beta": 100.38}, "sites": [["Fe", "2a", 0, 0.0054, 0], ["Se", "2a", 0.2778, 0.4242, 0.1637], ["Br", "2a", 0.1246, 0.3704, 0.765], ["Br", "2a", 0.3412, 0.1282, 1.0017], ["Br", "2a", 0.4726, 0.1954, 0.2712], ["Br", "2a", 0.5492, 0.3621, 0.6342], ["Br", "2a", 0.7789, 0.1488, 0.8703], ["Br", "2a", 0.9043, 0.1263, 0.1394], ["Br", "2a", 0.9779, 0.3573, 0.4922]], "relaxed_in": "r²SCAN+U+rVV10 (U = 2.5 eV on Fe)", "starting_structure": "a measured one from the Crystallography Open Database"}, "ground_state": {"method": "r²SCAN+U+rVV10", "program": "dft", "energy_above_hull_meV_per_atom": 18, "magnetic_order": "antiferromagnetic"}, "notes_on_the_results": {"notes": ["Electrons: 1.62 mₑ at 21° from [101], 4.61 along b and 87 at 21° from [10−1], with a harmonic mean of 3.54. Their density-of-states mass, with all bands and valleys, is 3.77 mₑ. At the edge's own wavevector, the next band of its spin lies 0.12 eV higher. Among the states within 0.1 eV of the edge, that vertical distance falls to zero.", "Two bands of one spin meet at the valence top, to within 5 meV.", "The magnetic cell is twice as large as the crystal's primitive cell. That folds the bands, so the next band can be the same one, brought from another wavevector."], "on_the_method": {"known_error": "We have no test on magnets or on crystals of molecules or on bands as narrow as its electrons' and holes', whose masses depend strongly on the functional and the U, and whose real carriers often hop as small polarons."}}, "run_times": {"this_property": ["r²SCAN+U+rVV10 single point with band energies, 10 runs (36 atoms, 36 k-points, spin-polarised): from 63 s (bands at 1 k-point) to 10 min (bands at 160 k-points) on 16 vCPUs (AMD EPYC), summing to 64 min.", "BoltzTraP2, band interpolation and Boltzmann transport (36 atoms, 56 bands, 425 irreducible k-points): 16 s on 4 vCPUs (Intel Xeon).", "Together these used 17 vCPU-hours."]}}